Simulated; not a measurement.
{"material": "rutile TiO₂ with 2 Dy for Ti and 1 O vacancy in 16 formula units, in the lowest arrangement found, stress-free", "wanted": "its permittivity, soft modes and gap, as a capacitor's dielectric", "series": ["rutile TiO₂ with 2 M for Ti and 1 O vacancy in 16 formula units, in the lowest arrangement found, stress-free: M changes", "rutile TiO₂ with n times 2 Dy for Ti and 1 O vacancy, in the lowest arrangement found, stress-free: the share changes"], "method": "Plane-wave PAW DFT in VASP 6.6.1 (a patched build, r10 and r13), at 0 K and without spin, in a neutral periodic cell, Ti₁₄Dy₂O₃₁. It has a cutoff of 600 eV, mostly the GW potentials, a correction for Pulay stress, and 8 k-points, moved a quarter of a step off Γ. The 4f shell of Dy is held in the core. The learned potential PET-MAD relaxed all 44 distinct arrangements of the added and missing atoms. It then searched for distortions from 218 shaken starts, and PBEsol relaxed its lowest 4 minima and went on from the lowest. The arrangements had two searches, of which the second and longer favoured symmetric ones, and replaced the first only if PBEsol put it 3 meV per formula unit lower. As the cell repeats, its added Dy atoms form endless rows of sites under 4.7 Å apart. Each functional relaxed the atoms and the lattice itself, and went on downhill wherever a vibration at Γ was unstable, alone or with a strain, whose stiffness was taken from the learned potential. So only distortions with this cell's period were tried. Force constants are by central differences: along all 138 directions in PBEsol, and along the soft and polar ones (18 in r²SCAN+rVV10 and 28 in the LDA) in the others, with PBEsol's between the rest. Optical permittivities and Born charges are by perturbation theory, which VASP doesn't have for meta-GGAs. So each permittivity that is labelled r²SCAN+rVV10 has that functional's structure and forces, but PBEsol's optical part and Born charges on that structure. For fields of 1 MV/cm, the atoms are relaxed at fixed strain under the field's forces on their zero-field Born charges, with the symmetry that the field leaves. Gaps are on a finer mesh through Γ. A hybrid's is for the r²SCAN+rVV10 structure, as PBEsol's gap there plus the hybrid's change from it on a coarse mesh. The dielectric-dependent hybrid is PBE0 with its share of exact exchange set to 1 over PBEsol's mean optical permittivity there.", "definitions": "Permittivities are relative and at fixed strain, for one domain with classical ions at 0 K, and have no part from moving walls, hopping defects or carriers. a, b and c are the conventional axes of the ideal rutile structure, as this cell deforms them. Where it shears them, values along a, b and c are along the three perpendicular directions that lie nearest to them. A mean is a third of the trace. A numerical range is for every force constant being 0.1 eV/Å² stiffer or softer, and a permittivity is given as over a value where a direction that carries a dipole is too flat to resolve. The permittivity between two fields is the change in electric displacement over the change in field, each applied to the relaxed cell. An axis's soft mode is the lowest transverse vibration that gives at least a tenth of the ions' permittivity along it, or else the one that gives most. Where several give about a tenth, a slight change in the forces can change which that is. A negative frequency is an imaginary one. A polar distortion is one that allows a polarisation which the ions on their ideal sites wouldn't, and may be only a dopant's off-centring. Shifts are from the nearest ideal sites, less the anions' mean shift. Their polarisation has no part from the electrons, and includes that of the atoms that move around a dopant or vacancy, which isn't ferroelectricity. Space groups hold within 0.012 Å, and coordinations are Hoppe's effective ones. A cell's framework is the bonds of the cations on Ti's sites, up to 1.3 times each one's mean length. The cell counts as its phase while it keeps most of the ideal framework's bonds, gains few others, and keeps roughly its shape, so it may be tilted, distorted, or rebuilt around a dopant.", "known_errors": ["Against measurements, where the first method is judged by marks that were set beforehand. In these checks alone, a cell with any polar distortion counts as having a 1/ε of 0, since none of the measured crystals is ferroelectric.", "1/ε of rutile, anatase, SnO₂ and GeO₂ at room temperature, in r²SCAN+rVV10, PBEsol and the LDA: 7 values are off by a mean 27%, 31% and 21%, or with signs −23%, −31% and −19% (mark 20%). That misses.", "1/ε of rutile, titanates and BaZrO₃ under 50 K, in r²SCAN+rVV10, PBEsol and the LDA: 6 values are off by a mean 32%, 49% and 31%, or with signs −27%, −49% and −2.7% (mark 20%). That misses.", "1/ε between undoped oxides or their axes, in r²SCAN+rVV10, PBEsol and the LDA: 20 changes are off by 23%, 24% and 26% of their mean size (mark 50%); the sign is right in 20, 20 and 20 of 20 (mark 80%). That passes. Scored again afterwards, with each polar cell's own permittivity: 20 changes are off by 24%, 26% and 26% of their mean size; the sign is right in 20, 19 and 20 of 20.", "1/ε with doping or alloying, in rutile, perovskites and MgO, where Al in rutile has only a sign, in r²SCAN+rVV10, PBEsol and the LDA: 7 changes are off by 132%, 122% and 136% of their mean size (mark 50%); the sign is right in 8, 5 and 7 of 10 (mark 80%). That misses. Scored again afterwards, with each polar cell's own permittivity: 7 changes are off by 62%, 72% and 63% of their mean size; the sign is right in 8, 6 and 7 of 10.", "SrTiO₃'s permittivity between ±1 MV/cm at room temperature, from a fit that is probably extrapolated, and which of two directions in rutile a field lowers more, in r²SCAN+rVV10, PBEsol and the LDA: 1 value is off by 39%, 54% and 17%, or with signs 39%, 54% and 17% (mark 30%); the sign is right in 1, 1 and 1 of 1 (mark 100%). That misses.", "Undoped oxides' soft modes at room temperature, in r²SCAN+rVV10, PBEsol and the LDA: 11 values are off by a mean 17%, 27% and 15%, or with signs −14%, −27% and −9% (mark 15%). That misses.", "Undoped oxides' lattice constants at room temperature, in r²SCAN+rVV10, PBEsol and the LDA: 12 values are off by a mean 0.2%, 0.3% and 1.2%, or with signs −0.2%, −0.3% and −1.2% (mark 0.5%). That passes.", "Undoped oxides' optical permittivity, which for the first method is PBEsol's on its structure, in r²SCAN+rVV10, PBEsol and the LDA: 7 values are off by a mean 15%, 16% and 15%, or with signs 15%, 16% and 15% (mark 10%). That misses.", "Undoped oxides' gaps, mostly optical ones, in HSE06, the dielectric-dependent hybrid, r²SCAN+rVV10, PBEsol and the LDA: 18 values are off by a mean 8%, 6%, 29%, 42% and 40%, or with signs −2.6%, 3.0%, −29%, −42% and −40% (mark 10%); 11 changes are off by 38%, 20%, 38%, 48% and 43% of their mean size (mark 50%); the sign is right in 10, 11, 10, 9 and 10 of 11 (mark 80%). That passes.", "Undoped rutile TiO₂ is much too soft here. Its permittivity in r²SCAN+rVV10 is about 270 along a and 440 along c, against a measured 90 and 167 at room temperature, and 115 and 251 at 4 K (Samara and Peercy). So it probably turns polar too readily with strain or dopants. In PBEsol even the stress-free crystal distorts, by its vibration at (½, ½, ¼), which the real one doesn't.", "A ferroelectric cell's permittivity is that of one frozen domain. So a dopant or strain that makes it more polar can lower it here, and yet raise it at room temperature, by bringing the Curie point nearer. No such permittivity has a check against measurements.", "A finer k-mesh moved a soft mode's force constant by up to 0.1 eV/Å² in rutile, anatase and SrTiO₃, which is about 3% of a permittivity of 100, and 30% of one of 1,000. Equivalent axes can differ by as much. Four cases were repeated whole on finer meshes, which moved their gaps by under 1%.", "In the first 63 repeats in Quantum ESPRESSO, with other potentials, PBEsol's 1/ε differed by a median 3%. Soft crystals differed more: KTaO₃'s permittivity was about 330 here and 2,500 there, and BaO's 109 and 75.", "A doped cell is one arrangement, and not an average over them. So the arrangement, and the cell's shape, can decide the sign of a change, and of a trend with the share.", "The learned potential slightly favours polar forms. Of the first 135 cells that were searched again from another seed, two ended lower, by 1 and 4 meV per formula unit. "], "doubts": ["Some of these results are doubtful; see the notes after them."], "static_permittivity_along_a_b_c": {"r²SCAN+rVV10": [67.8, 62.6, 121], "PBEsol": [69.5, 60.7, 125], "LDA": [64.1, 56.9, 167]}, "mean_static_permittivity": {"r²SCAN+rVV10": 83.7, "PBEsol": 85.2, "LDA": 95.9}, "principal_static_permittivities": {"r²SCAN+rVV10": [35.9, 79.8, 135], "PBEsol": [34.9, 78.9, 142], "LDA": [35.3, 72.4, 180]}, "optical_permittivity_along_a_b_c": {"PBEsol on the r²SCAN+rVV10 structure": [6.27, 6.19, 7.12], "PBEsol": [6.21, 6.12, 7.07], "LDA": [6.4, 6.3, 7.26]}, "along c (the most polarisable axis in PBEsol)": {"static_permittivity's_numerical_range": {"r²SCAN+rVV10": [111, 133], "PBEsol": [115, 139], "LDA": [147, 199]}, "permittivity_between_fields_of_±1_MV_per_cm": {"r²SCAN+rVV10": 194, "PBEsol": 207, "LDA": 189}, "polarisation_gained_in_each_field_uC_per_cm2": {"r²SCAN+rVV10": [24.97, 9.3], "PBEsol": [26.48, 9.93], "LDA": [22.68, 10.57]}, "energy_stored_in_each_field_J_per_cm3": {"r²SCAN+rVV10": [12.79, 4.45], "PBEsol": [13.27, 4.78], "LDA": [9.49, 4.82]}}, "soft_mode_along_a_b_c_per_cm": {"r²SCAN+rVV10": [59, 66, 59], "PBEsol": [59, 69, 59], "LDA": [53, 45, 53]}, "its_share_of_the_ions'_permittivity": {"r²SCAN+rVV10": [0.09, 0.14, 0.33], "PBEsol": [0.11, 0.11, 0.29], "LDA": [0.13, 0.1, 0.56]}, "the_cell's_lowest_and_highest_optical_vibration_per_cm": {"PBEsol": [43, 831]}, "gap_eV": {"r²SCAN+rVV10": 2.52, "PBEsol": 2.16, "LDA": 2.12, "HSE06": 3.72, "dielectric-dependent hybrid": 3.55}, "dielectric-dependent_hybrid's_share_of_exact_exchange": 0.153, "space_group": {"r²SCAN+rVV10": "P1, whose arrangement is itself polar", "PBEsol": "P1, whose arrangement is itself polar", "LDA": "P1, whose arrangement is itself polar"}, "a_b_c_A": {"r²SCAN+rVV10": [4.632, 4.655, 3.047], "PBEsol": [4.641, 4.661, 3.037], "LDA": [4.586, 4.607, 3.014]}, "angles_deg": {"r²SCAN+rVV10": [90.2, 89.6, 92.9], "PBEsol": [90.2, 89.6, 93.1], "LDA": [90.1, 89.7, 92.8]}, "volume_per_formula_unit_A3": {"r²SCAN+rVV10": 32.8, "PBEsol": 32.8, "LDA": 31.81}, "mean_polar_shift_of_Ti_along_a_b_c_A": {"r²SCAN+rVV10": [-0.05, 0.042, -0.029], "PBEsol": [-0.055, 0.048, -0.033], "LDA": [-0.042, 0.038, -0.021]}, "polarisation_of_the_ions'_shifts_by_formal_charges_uC_per_cm2": {"r²SCAN+rVV10": 11.8, "PBEsol": 13.1, "LDA": 10.1}, "what_explains_them_in_r²SCAN+rVV10": {"by_element": {"Ti": {"mean_bond_A": 1.93, "shortest_bond_A": 1.76, "coordination": 5.3, "largest_shift_A": 0.49, "mean_PBEsol_born_charge_along_a_b_c_e": [5.64, 5.58, 6.64]}, "Dy": {"mean_bond_A": 2.233, "shortest_bond_A": 2.157, "coordination": 6.0, "largest_shift_A": 0.34, "mean_PBEsol_born_charge_along_a_b_c_e": [4.11, 4.16, 4.88]}, "O": {"largest_shift_A": 0.43, "mean_PBEsol_born_charge_along_a_b_c_e": [-2.81, -2.79, -3.31]}}, "framework's_bonds": {"ideal": 93, "lost": 0, "new": 1}, "cations_on_the_sites_beside_each_anion_vacancy": ["Ti Ti Ti"], "valence_edge": {"over_the_mean_potential_at_the_oxygen_cores_eV": 122.65, "elements'_shares": {"O": 0.98}}, "conduction_edge": {"over_the_mean_potential_at_the_oxygen_cores_eV": 125.17, "elements'_shares": {"Ti": 0.93, "O": 0.06}}}, "changes": {"from": "rutile TiO₂, stress-free", "1000 over the mean static permittivity": {"r²SCAN+rVV10": 8.8, "PBEsol": 9.6, "LDA": 6.3, "methods_agree_on_the_sign": "yes"}, "the permittivity between fields of ±1 MV/cm along the most polarisable axis": {"r²SCAN+rVV10": -110.0, "PBEsol": -208.0, "LDA": -83.0, "methods_agree_on_the_sign": "yes"}, "the gap, in eV": {"r²SCAN+rVV10": 0.31, "PBEsol": 0.29, "LDA": 0.28, "HSE06": 0.32, "dielectric-dependent hybrid": 0.55, "methods_agree_on_the_sign": "yes"}}, "r²SCAN+rVV10_structure": {"cell_A": [[4.533, 4.527, 6.103], [4.491, 4.545, -6.085], [-4.769, 4.78, -6.118]], "fractional_positions": {"Ti": "0.1398 0.3632 0.0240; 0.0125 0.9889 0.0091; 0.3903 0.1162 0.0306; 0.0014 0.4969 0.5256; 0.3828 0.6223 0.5057; 0.2399 0.2494 0.5135; 0.6042 0.3822 0.4695; 0.4915 0.9972 0.5032; 0.8975 0.1116 0.5505; 0.2642 0.7440 0.0231; 0.4684 0.5363 0.9547; 0.8967 0.5997 0.0317; 0.7359 0.2689 0.9320; 0.7522 0.7449 0.5263", "Dy": "0.0831 0.8757 0.4684; 0.6398 0.8758 0.0098", "O": "0.0620 0.1279 0.4735; 0.2213 0.2676 0.6952; 0.4530 0.0323 0.6729; 0.0339 0.4723 0.3034; 0.1050 0.5918 0.0040; 0.2725 0.2187 0.2962; 0.1519 0.1560 0.9972; 0.3555 0.3534 0.0043; 0.5920 0.1325 0.0042; 0.0425 0.9697 0.8160; 0.2822 0.7367 0.8080; 0.1808 0.6113 0.5182; 0.3495 0.8436 0.4867; 0.5329 0.4801 0.8011; 0.2248 0.7753 0.1970; 0.4043 0.3993 0.4943; 0.6032 0.5925 0.4981; 0.7694 0.2172 0.7797; 0.4728 0.5350 0.1838; 0.6450 0.1607 0.4863; 0.8409 0.3581 0.4910; 0.9394 0.0404 0.1457; 0.7091 0.7754 0.6915; 0.9804 0.5316 0.7042; 0.5233 0.9712 0.3050; 0.3935 0.9085 0.0132; 0.8215 0.7293 0.3403; 0.6735 0.6087 0.0246; 0.8733 0.8308 0.9910; 0.9034 0.3924 0.9981; 0.8646 0.9291 0.5022"}}, "notes_on_the_results": {"doubts": ["The rutile cell is partly rebuilt, since its framework has 1 bond that the ideal phase lacks.", "In the LDA a field of 1 MV/cm seems to switch the cell to another polarisation or form, which may even lie slightly lower, so the permittivity between the fields includes that jump, and may not be reversible.", "In r²SCAN+rVV10 and PBEsol a field of 1 MV/cm polarises it over 50% more than its static permittivity would, so it's probably driven into or near another form, and may not come back.", "In r²SCAN+rVV10, PBEsol and the LDA the cell is polar, so its permittivity may be a frozen ferroelectric's, and far from that at room temperature."]}, "run_times": ["a search with the learned potential PET-MAD, 4 runs (47 atoms): 391 to 608 s each on 16 vCPUs (AMD EPYC, Intel Xeon).", "a search with the learned potential PET-MAD, 4 runs (47 atoms): 431 to 597 s each on 32 vCPUs (AMD EPYC, Intel Xeon).", "PBEsol relaxation in VASP, 34 runs (47 atoms): 142 to 1,319 s each on 32 vCPUs (AMD EPYC, Intel Xeon).", "PBEsol forces on displaced atoms in VASP, 34 runs (47 atoms): 1,080 to 3,838 s each on 32 vCPUs (AMD EPYC, Intel Xeon).", "r²SCAN+rVV10 relaxation in VASP, 20 runs (47 atoms): 592 to 1,652 s each on 32 vCPUs (AMD EPYC, Intel Xeon).", "PBEsol permittivity and Born charges by perturbation theory in VASP, 3 runs (47 atoms): 1,730 to 3,105 s each on 32 vCPUs (AMD EPYC).", "r²SCAN+rVV10 forces on displaced atoms in VASP, 16 runs (47 atoms): 1,210 to 1,967 s each on 32 vCPUs (AMD EPYC, Intel Xeon).", "LDA relaxation in VASP, 12 runs (47 atoms): 134 to 1,253 s each on 32 vCPUs (AMD EPYC, Intel Xeon).", "LDA forces on displaced atoms in VASP, 14 runs (47 atoms): 144 to 1,816 s each on 32 vCPUs (AMD EPYC, Intel Xeon).", "r²SCAN+rVV10 relaxation under constant forces in VASP, 9 runs (47 atoms): 1,367 to 3,057 s each on 32 vCPUs (AMD EPYC, Intel Xeon).", "r²SCAN+rVV10 levels on a fine mesh in VASP (47 atoms): 1,193 s on 32 vCPUs (Intel Xeon).", "PBEsol relaxation under constant forces in VASP, 3 runs (47 atoms): 1,051 to 1,206 s each on 32 vCPUs (AMD EPYC, Intel Xeon).", "PBEsol levels on a fine mesh in VASP, 5 runs (47 atoms): 664 to 1,061 s each on 32 vCPUs (AMD EPYC, Intel Xeon).", "LDA permittivity and Born charges by perturbation theory in VASP (47 atoms): 3,438 s on 32 vCPUs (AMD EPYC).", "LDA relaxation under constant forces in VASP, 4 runs (47 atoms): 507 to 1,227 s each on 32 vCPUs (AMD EPYC).", "LDA levels on a fine mesh in VASP (47 atoms): 1,021 s on 32 vCPUs (AMD EPYC).", "HSE06 single point in VASP, 4 runs (47 atoms): 1,209 to 1,862 s each on 32 vCPUs (AMD EPYC, Intel Xeon).", "dielectric-dependent hybrid single point in VASP (47 atoms): 1,169 s on 32 vCPUs (AMD EPYC).", "a relaxation with the learned potential PET-MAD (47 atoms): 83 s on 8 vCPUs (Intel Xeon)."]}